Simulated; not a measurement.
{"formula": "CdIn2SnAs4", "space_group": "I-42m", "property": "relaxed structure and formation energy", "method": {"name": "r²SCAN+rVV10", "program": "dft", "known_error": "On compounds with a large volume per atom in our tests, it missed measured formation enthalpies by 0.06 eV per atom and volumes by 1.7% on average. Its competing phases and elements may have used any of our builds. Put on one zero, their energies agreed within 0.13 meV per atom in nine of ten, but about one magnetic run in fifty ended in another state."}, "notes": ["A learned potential took the relaxation's first steps, and DFT finished it. No distortion of lower symmetry was looked for, except any that an order of spins or orbitals brings, so the crystal may be unstable against one.", "The values with spin–orbit coupling rest on a further run, with no atom moved. All the others leave it out.", "The hull is built from a list of measured and predicted phases of these elements, in the same method. Most of those were relaxed by a learned potential and then loosely by DFT, which in a few left the potential's cell as it was.", "Our list of phases has no other structure of this formula, so none was compared."], "caution": "Some of these results are doubtful; see the notes after them.", "structure": {"cell": {"a": 6.101, "c": 12.059}, "sites": [["Cd", "2a", 0, 0, 0], ["In", "4d", 0, 0.5, 0.25], ["Sn", "2b", 0, 0, 0.5], ["As", "8i", 0.248, 0.248, 0.3757]], "relaxed_in": "r²SCAN+rVV10", "before_relaxation": {"source": "a calculated one, made by putting other elements into a structure from the Materials Project or the Crystallography Open Database and relaxing it with the learned potential PET-OMat", "space_group": "I-42m", "cell": {"a": 6.204, "c": 12.326}, "sites": [["Cd", "2a", 0, 0, 0], ["In", "4d", 0, 0.5, 0.25], ["Sn", "2b", 0, 0, 0.5], ["As", "8i", 0.2482, 0.2482, 0.3757]]}}, "values": {"formation_energy_eV_per_atom": -0.27, "energy_above_hull_meV_per_atom": 1, "cohesive_energy_eV_per_atom": 3.06, "band_gap_eV": 0.0, "states_at_fermi_level_per_eV_per_atom": 0.001, "unenhanced_sommerfeld_coefficient_mJ_per_K2_per_mol_of_atoms": 0.002, "density_g_per_cm3": 5.63, "volume_Å3_per_atom": 28.05, "magnetic_order": "none", "formation_energy_with_spin_orbit_eV_per_atom": -0.27, "band_gap_with_spin_orbit_eV": 0.0, "states_at_fermi_level_with_spin_orbit_per_eV_per_atom": 0.001, "dimensions_of_bonding": 3, "is_polar": false, "nearest_neighbours_Å": {"Sn–As": 2.61, "Cd–As": 2.64, "In–As": 2.64}, "neighbours": {"Cd": "4 As at 2.64 Å [CdAs₄ tetrahedron]", "In": "4 As at 2.64 Å [InAs₄ tetrahedron]", "Sn": "4 As at 2.61 Å [SnAs₄ tetrahedron]", "As": "1 Sn at 2.61 Å, 2 In at 2.64 Å and 1 Cd at 2.64 Å"}, "lowest_mixture_of_other_formulas": [{"formula": "InAs", "space_group": "F-43m", "share_of_atoms": 0.5, "formation_energy_eV_per_atom": -0.36, "structure_is_from": "the Materials Project"}, {"formula": "CdSnAs2", "space_group": "I-42d", "share_of_atoms": 0.5, "formation_energy_eV_per_atom": -0.181, "structure_is_from": "the Materials Project"}], "energy_above_that_mixture_meV_per_atom": 1}, "notes_on_the_results": {"notes": ["The states at the Fermi level are averaged over about 0.1 eV. The mesh of k-points doesn't resolve so few, so they and the Sommerfeld coefficient are only rough.", "Through its 4 As, Cd shares corners with 8 In and 4 Sn. Through its 4 As, In shares corners with 4 Cd, 4 In (In–As–In 110°) and 4 Sn. Through its 4 As, Sn shares corners with 4 Cd and 8 In.", "The formation energy is relative to hcp Cd, fcc In, grey Sn and grey As.", "No moments survive from a start with parallel spins.", "Any gap is under 0.05 eV, as the valence and conduction bands touch or nearly do. They are at most 0.04 eV apart.", "With spin–orbit coupling any gap is at most 0.05 eV.", "Its bands, in r²SCAN+rVV10, touch or overlap only slightly, and that functional can close a real gap."]}, "run_times": {"relaxation_and_ground_state": ["The learned potential PET-MAD, first guess at the structure, which DFT may not use (8 atoms): 11 s on 4 vCPUs (Intel Xeon).", "r²SCAN+rVV10 single point, 4 runs (8 atoms): from 7 s (147 k-points, light settings) to 28 s (147 k-points, spin-polarised, light settings) on 4 vCPUs, summing to 64 s.", "r²SCAN+rVV10 relaxation (8 atoms, 200 k-points, 5 steps): 11 s on 4 vCPUs (AMD EPYC 9R45).", "r²SCAN+rVV10 single point with band energies, 3 runs (8 atoms, 200 k-points): from 14 s (bands at 3 k-points) to 50 s (bands at 112 k-points) on 4 vCPUs, summing to 1.7 min.", "r²SCAN+rVV10 single point with density of states (8 atoms, 75 k-points, 600-point k-mesh for the density of states): 36 s on 4 vCPUs (Intel Xeon 6975P-C).", "r²SCAN+rVV10+SOC single point with density of states (8 atoms, 75 k-points, 600-point k-mesh for the density of states): 2.5 min on 4 vCPUs (AMD EPYC 9R45).", "r²SCAN+rVV10+SOC single point with band energies (8 atoms, 75 k-points, bands at 7 k-points): 3 s on one H100 GPU.", "Together these used 25 vCPU-minutes and 3 s of an H100."]}}